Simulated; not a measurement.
{"formula": "YN", "space_group": "Fm-3m", "property": "dielectric response", "method": {"name": "r²SCAN perturbation theory, at 0 K", "program": "dft", "known_error": "In our tests against measurements, in r²SCAN, electronic permittivities of main-group and closed-shell compounds were typically 4% too high (65 crystals), and static ones over 40 were from 6 to 130% too high, the largest worst (8, mostly measured at room temperature)."}, "notes": ["In our runs in r²SCAN the transverse optical mode of such rare-earth nitrides was soft, and imaginary in LaN, NdN and SmN, whose measured structures are cubic. Other calculations also find cubic LaN unstable at 0 K, but stable at 500 K (Chen et al., arXiv:2104.12879). So the real mode may be much stiffer at room temperature, and any value that rests on it is doubtful.", "In our tests on crystals that have gaps under 1.5 eV and no Pb or Bi, the electronic permittivity was up to 40% off.", "The indices and the reflectance, at normal incidence, hold well below the gap and above the vibrations, and the polarisability is by Clausius and Mossotti's relation.", "The listed frequencies are harmonic, at Γ and transverse, with each degenerate set given once. Stability away from Γ wasn't calculated."], "values": {"static_permittivity": 79.0, "electronic_permittivity": 9.56, "ionic_permittivity": 69.4, "refractive_index": 3.09, "principal_refractive_indices": [3.092, 3.092, 3.092], "birefringence": 0.0, "reflectance_below_the_gap": 0.261, "electronic_polarisability_Å3_per_formula_unit": 5.19, "static_permittivity_tensor": [[79.0, 0, 0], [0, 79.0, 0], [0, 0, 79.0]], "electronic_permittivity_tensor": [[9.56, 0, 0], [0, 9.56, 0], [0, 0, 9.56]], "born_charges_e": [{"site": "Y", "mean": 4.29}, {"site": "N", "mean": -4.29}], "infrared_active_frequencies_cm-1": [192], "permittivity_that_each_adds": [69.4], "other_optical_frequencies_cm-1": [], "highest_polar_longitudinal_frequency_cm-1": 551}, "structure": {"cell": {"a": 4.896}, "sites": [["Y", "4a", 0, 0, 0], ["N", "4b", 0.5, 0.5, 0.5]], "relaxed_in": "r²SCAN", "starting_structure": "a measured one from the Crystallography Open Database"}, "ground_state": {"method": "r²SCAN", "program": "dft", "energy_above_hull_meV_per_atom": 0, "magnetic_order": "none"}, "notes_on_the_results": {"notes": ["The ions' part of the static permittivity comes from the vibration at 192 cm⁻¹, whose kinetic energy is 86% N and 14% Y.", "The structure's symmetry forbids piezoelectricity.", "The remaining notes are on the crystal's structure and ground state.", "At its size, the gap in r²SCAN is typically 20 to 40% too narrow, by our tests, and can be under half the real one."]}, "run_times": {"this_property": ["r²SCAN DFPT Γ-point phonons, permittivity and Born charges with their ground state (2 atoms, 9×9×9 k-mesh, 12×12×12 k-mesh for the field's response in a reduced basis): 40 s on 4 vCPUs (Intel Xeon)."]}}